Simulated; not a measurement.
{"material": "Pm-3n Nb₃Au(100) on I4/mcm Fe₂B(001)", "family": "joints between two conductors", "design": {"substrate": "Fe2B", "film": "Nb3Au", "fit": 1}, "method": "One abrupt interface between two stoichiometric slabs in vacuum, at 0 K, with the film strained to the substrate. Indices are on the axes of each space group's standard setting. Each crystal was relaxed beforehand in r²SCAN+rVV10 in VASP. The learned potential PET-MAD ranked its faces and endings, and with D3 chose the arrangement, and but for magnetic metals and some other magnets set the film's thinning and inner displacements and each slab's far face, which DFT holds as they are. r²SCAN+rVV10 in our DFT code (PAW, 480 eV, dipole correction) relaxed up to 6 Å on each side of the interface, and the same atoms of each slab alone, for up to three pairs of endings. The values are those of the pair with the highest work of separation less the cost of its two cuts, which is the potential's less what the bare slabs gain in DFT.", "check_against_measurements": {"summary": "The works were compared with published values for 30 pairs. The 6 pairs of solid elements, whose values rest on estimated surface energies, were 0.27 J/m² off (root mean square), but the 24 of a metal on a carbide, nitride or boride, mostly measured as liquid drops and then raised by 28% (the median by which the solid metals' calculated surface energies exceed their liquids' measured surface tensions), were 1.3 J/m² too high on average, and their differences hardly beat predicting none (1.15 against 1.26 J/m²). The work functions of 41 faces, nearly all of elements, were 0.31 eV off, and 0.11 eV too low on average. Works between other compounds, and the distance, are unchecked. About a fifth of the library was added after this comparison: most of its magnets, ordered alloys and semimetals, every crystal of over 24 atoms, and those with Pr, Nd or a noble gas.", "properties": {"work of separation": {"bar": "missed, with an error in a change of 1.18 J/m², against a bar of 0.45 and 1.44 for predicting no change", "least_change_taken_as_resolved": "1.45 J/m²"}, "contact potential": {"bar": "missed, with an error in a change of 0.41 eV, against a bar of 0.30 and 0.82 for predicting no change", "least_change_taken_as_resolved": "0.45 eV"}}}, "warnings": ["Nothing tests how far the two crystals would react in time, or whether this interface could be grown. Other faces, endings or oxygen contents can give very different values."], "substrate": {"formula": "Fe2B", "space_group": "I4/mcm", "lattice_lengths_A": [5.081, 5.081, 4.226], "face": "(001)", "cells_in_the_ending": 1, "outer_planes_before_relaxing": "B₂, Fe₄ at 1.1 Å, B₂ at 2.1 Å", "on_the_relaxed_bare_face": "each element's outermost atom lies at a depth of 0.0 Å for B and 0.7 Å for Fe", "bare_work_function_eV": 5.46}, "film": {"formula": "Nb3Au", "space_group": "Pm-3n", "lattice_lengths_A": [5.203, 5.203, 5.203], "face": "(100)", "cells_in_the_ending": 1, "outer_planes_before_relaxing": "Nb₂Au, Nb at 1.3 Å, Nb₂Au at 2.6 Å", "on_the_relaxed_bare_face": "each element's outermost atom lies at a depth of 0.0 Å for Au and 0.2 Å for Nb", "note": "The lattice lengths are the unstrained crystal's, and the bare levels the strained film's.", "bare_work_function_eV": 4.62}, "fit": "1 cell of Nb₃Au(100) on 1 of Fe₂B(001), with [001] along [010], in 25.8 Å² and 56 atoms; the film is strained by −2.4% and −2.4% in the plane and +1.8% along its normal", "values": {"work_of_separation_J_per_m2": 4.77, "shortest_distance_across_A": 2.25, "contact_potential_eV": -0.85}, "standard_errors": {"work_of_separation_J_per_m2": 0.14, "contact_potential_eV": 0.44, "shortest_distance_across_A": 0.02}, "definitions": {"work_of_separation_J_per_m2": "The energy to part the interface into two relaxed slabs, with the film still strained.", "shortest_distance_across_A": "The shortest distance between an atom of the substrate and one of the film.", "contact_potential_eV": "The film's work function less the substrate's, on the bare faces that join.", "standard_errors": "Rough allowances for tied endings, a field in a slab, charge in r²SCAN's bands or a semimetal's gap on the k-mesh. They aren't statistical, and leave out the method's own error."}, "search": ["the learned potential PET-MAD, with D3's dispersion, relaxed 48 placings of 6 pairs of endings, and has a work of separation of 5.65 J/m² for this one", "Fe₂B ends, before relaxing and in one cell of its face, in B₂, Fe₄ at 1.1 Å, B₂ at 2.1 Å", "Nb₃Au ends, before relaxing and in one cell of its face, in Nb₂Au, Nb at 1.3 Å, Nb₂Au at 2.6 Å", "the potential has no spin, and was given Cr in place of Fe", "in the search, ferromagnetic Fe₂B kept its bulk's structure throughout"], "other_endings": ["in the same DFT with Nb₃Au ending in Nb, Nb₂Au at 1.3 Å, Nb at 2.6 Å, which ranks 0.32 J/m² behind: contact potential −1.72 eV and work of separation 4.49 J/m², with a bare work function of 3.74 eV for Nb₃Au and Au–B nearest across (its joined cell's furthest atom, of Nb, moved 0.56 Å)", "in the same DFT with Fe₂B ending in B, Fe₄ at 1.1 Å, B₂ at 2.1 Å (the cut goes through a plane of B₂, and leaves it partly filled, with B), which ranks 0.45 J/m² behind: contact potential −0.67 eV and work of separation 4.71 J/m², with a bare work function of 5.28 eV for Fe₂B and Au–B nearest across (its joined cell's furthest atom, of Fe, moved 0.19 Å)", "another pair of endings ties with the first, in this ranking or in the potential's alone, so its values could have come first"], "bonding": "shortest distance across 2.25 Å (Nb–B, the film's atom first); contacts within 1.17 times their covalent radii and 0.7 Å of both atoms' shortest: Nb–B 19.4 per nm² at 2.25–2.76 Å, Au–B 3.9 per nm² at 2.28 Å, Nb–Fe 15.5 per nm² at 2.59–3.00 Å, Au–Fe 7.7 per nm² at 2.66–2.75 Å", "structure": {"cell_A": [[5.081, 0.0, 0.0], [0.0, 5.081, 0.0], [0.0, 0.0, 38.4]], "symbols": "Fe Fe Fe Fe B B Fe Fe Fe Fe B B Fe Fe Fe Fe B B Fe Fe Fe Fe B B Fe Fe Fe Fe B B Fe Fe Fe Fe B B Nb Nb Nb Au Nb Nb Nb Au Nb Nb Nb Au Nb Nb Nb Au Nb Nb Nb Au", "substrate_atoms": 36, "positions_from_the_learned_potential_A": [[1.69, 0.85, 6.88], [3.39, 4.23, 6.88], [4.23, 1.69, 6.88], [0.85, 3.39, 6.88], [0.0, 0.0, 7.94], [2.54, 2.54, 7.94], [4.23, 3.39, 8.99], [0.85, 1.69, 8.99], [1.69, 4.23, 8.99], [3.39, 0.85, 8.99], [2.54, 2.54, 10.05], [0.0, 0.0, 10.05], [1.69, 0.85, 11.11], [3.39, 4.23, 11.11], [4.23, 1.69, 11.11], [0.85, 3.39, 11.11], [0.0, 5.08, 12.16], [2.54, 2.54, 12.16], [4.23, 3.39, 13.22], [0.85, 1.69, 13.22], [1.69, 4.23, 13.22], [3.39, 0.85, 13.22], [2.54, 2.54, 14.27], [0.0, 5.08, 14.27], [1.69, 0.85, 15.33], [3.39, 4.23, 15.33], [4.23, 1.69, 15.33], [0.85, 3.39, 15.33], [0.0, 5.08, 16.39], [2.54, 2.54, 16.39], [4.23, 3.39, 17.44], [0.85, 1.69, 17.44], [1.69, 4.23, 17.44], [3.39, 0.85, 17.44], [2.54, 2.54, 18.5], [0.0, 5.08, 18.5], [2.18, 1.44, 31.52], [0.95, 3.98, 30.27], [3.42, 3.98, 30.26], [4.73, 1.44, 30.47], [2.19, 1.44, 29.06], [4.72, 0.19, 27.74], [4.72, 2.7, 27.74], [2.18, 3.99, 27.67], [2.18, 1.45, 26.4], [0.92, 3.99, 25.08], [3.45, 3.99, 25.07], [4.73, 1.45, 25.07], [2.18, 1.45, 23.68], [4.73, 0.21, 22.44], [4.71, 2.73, 22.48], [2.19, 4.0, 22.47], [2.1, 1.44, 20.92], [0.97, 3.8, 19.94], [3.45, 4.12, 19.91], [4.61, 1.54, 19.87]], "relaxed_positions_A": [[1.69, 0.85, 6.88], [3.39, 4.23, 6.88], [4.23, 1.69, 6.88], [0.85, 3.39, 6.88], [0.0, 0.0, 7.94], [2.54, 2.54, 7.94], [4.23, 3.39, 8.99], [0.85, 1.69, 8.99], [1.69, 4.23, 8.99], [3.39, 0.85, 8.99], [2.54, 2.54, 10.05], [0.0, 0.0, 10.05], [1.69, 0.85, 11.11], [3.39, 4.23, 11.11], [4.23, 1.69, 11.11], [0.85, 3.39, 11.11], [0.0, 5.08, 12.16], [2.54, 2.54, 12.16], [4.23, 3.39, 13.22], [0.85, 1.69, 13.22], [1.69, 4.23, 13.22], [3.39, 0.85, 13.22], [2.54, 2.54, 14.27], [-0.01, 5.08, 14.27], [1.68, 0.85, 15.34], [3.37, 4.23, 15.34], [4.22, 1.68, 15.35], [0.83, 3.37, 15.32], [-0.02, 5.07, 16.39], [2.53, 2.53, 16.39], [4.24, 3.31, 17.44], [0.91, 1.66, 17.51], [1.71, 4.22, 17.41], [3.35, 0.86, 17.51], [2.5, 2.54, 18.46], [-0.05, 5.04, 18.2], [2.19, 1.47, 31.5], [0.97, 4.02, 30.25], [3.43, 4.02, 30.24], [4.74, 1.48, 30.45], [2.2, 1.48, 29.04], [4.74, 0.23, 27.71], [4.74, 2.74, 27.72], [2.2, 4.02, 27.65], [2.2, 1.48, 26.38], [0.94, 4.02, 25.05], [3.46, 4.02, 25.05], [4.74, 1.48, 25.05], [2.19, 1.48, 23.72], [4.75, 0.24, 22.41], [4.72, 2.75, 22.43], [2.2, 4.02, 22.44], [2.16, 1.46, 20.98], [0.96, 3.93, 19.87], [3.45, 4.13, 19.85], [4.68, 1.54, 19.81]], "largest_force_eV_per_A": 0.045}, "run_times": ["structure search with the learned potential PET-MAD and D3 (56 atoms): 165 s on 16 vCPUs (AMD EPYC).", "r²SCAN+rVV10 relaxation of a slab in our DFT code (56 atoms): 991 s on 16 vCPUs (AMD EPYC).", "r²SCAN+rVV10 single point of a slab in our DFT code, 7 runs (20 to 56 atoms): 17 to 342 s each on 16 vCPUs (AMD EPYC).", "r²SCAN+rVV10 relaxation of a slab in our DFT code, 6 runs (20 to 56 atoms): 65 to 663 s each on 16 vCPUs (AMD EPYC, Intel Xeon)."]}